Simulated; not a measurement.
{"formula": "LiCr3O8", "space_group": "C2/m", "property": "refractive index and optical absorption", "method": {"name": "r²SCAN+U by independent particles, moved to HSE06's gap, without excitons, local fields, phonons or spin–orbit coupling", "program": "dft", "known_error": "We have no test on magnets, and in our tests on 54 other crystals with direct gaps over 1.2 eV, it missed the refractive index measured below the gap by 3% on average."}, "notes": ["In a magnet one shift for all transitions is crude, and those within an ion's own shell, which colour many such crystals, are missing.", "The onsets share the error of HSE06's gap. In our tests on 44 magnetic insulators of 3d metals, HSE06 missed the measured gap, mostly an edge of absorption, by 0.7 eV on average, and was usually too wide.", "The remaining notes are on the crystal's structure and ground state.", "In our tests on oxides, the gap in r²SCAN with a U missed measured ones by 0.5 eV on average, and was about as often too wide as too narrow.", "r²SCAN+U can choose the wrong magnetic order, or give one to a crystal that really has none."], "structure": {"cell": {"a": 8.289, "b": 5.452, "c": 6.216, "beta": 91.16}, "sites": [["Li", "2a", 0, 0, 0], ["Cr", "2c", 0, 0, 0.5], ["Cr", "4i", 0.3567, 0, 0.2573], ["O", "4i", 0.2319, 0, 0.4574], ["O", "4i", 0.2575, 0, 0.0375], ["O", "8j", 0.0274, 0.2461, 0.7302]], "relaxed_in": "r²SCAN+U (U = 1 eV on Cr)", "starting_structure": "a calculated one from the Alexandria database"}, "values": {"refractive_index_at_long_wavelengths": 2.26, "electronic_permittivity": 5.13, "refractive_index_at_589_nm": 2.4, "refractive_index_at_589_nm_by_polarisation": {"along c": 2.35, "nearly perpendicular to the bc plane": 2.4, "at 8° from b": 2.44}, "birefringence_at_long_wavelengths": 0.049, "birefringence_at_589_nm": 0.085, "abbe_number": 11, "onset_of_direct_absorption_at_1_per_μm_eV": 3.25, "onset_above_band_gap_eV": 0.1, "onset_of_direct_absorption_at_10_per_μm_eV": 3.36, "direct_absorption_at_589_nm_per_μm": 0, "efficiency_of_an_ideal_solar_cell_0.5_μm_thick_by_direct_absorption_percent": 2.5}, "ground_state": {"method": "r²SCAN+U", "program": "dft", "energy_above_hull_meV_per_atom": 0, "magnetic_order": "antiferromagnetic"}, "notes_on_the_results": {"notes": ["Every transition is moved up by 1.25 eV, which makes the least direct gap 3.22 eV, as in HSE06. The band gap in HSE06 is 3.16 eV, and without phonons nothing is absorbed between the two.", "The transition across r²SCAN+U's least direct gap is forbidden or nearly so: its Kane energy 2|p|²/m is under 0.01 eV. The first transition at that point whose mean Kane energy is 1 eV or more lies 2.92 eV higher.", "The polarisations' onsets lie close together: their spread, from where one reaches 1 per μm to where all do, is 0.05 eV.", "Up to 10 eV, the mean ε₂, smoothed by 0.1 eV, has peaks of 3.5 at 3.6 eV, 7.2 at 5.0 eV, 6.4 at 5.8 eV and 5.4 at 7.2 eV.", "Sunlight (AM1.5G) offers 1.2 mA/cm² above the band gap of 3.16 eV, of which a film 500 nm thick on a mirror, with no reflection at its front, absorbs 0.9 by direct transitions. With only the radiative loss of a perfect absorber with that gap, a film's efficiency would be 2.5%."]}, "run_times": {"this_property": ["HSE06 single point with band energies (24 atoms, 32 k-points, bands at 2 k-points, spin-polarised): 65 s on 16 vCPUs (AMD EPYC).", "r²SCAN+U single point with independent-particle optics (24 atoms, 144 k-points, 72-point k-mesh for the optics, 188 bands, k·p interpolation between the k-points, spin-polarised): 64 s on 16 vCPUs (AMD EPYC).", "r²SCAN+U single point with independent-particle optics (24 atoms, 144 k-points, 1 k-point for the optics, 63 empty bands, spin-polarised): 32 s on 16 vCPUs (AMD EPYC).", "Together these used 43 vCPU-minutes."]}}